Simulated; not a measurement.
{"formula": "Sr2(BO3)Br", "space_group": "P-3m1", "property": "spin–orbit splittings at the band edges", "method": {"name": "r²SCAN with spin–orbit coupling", "program": "dft", "known_error": "In our tests on 11 semiconductors with no atom heavier than tellurium, r²SCAN's split-off energies were typically 5% under the measured ones (in Carrier and Wei, arXiv:cond-mat/0403409), while its gaps are usually too narrow, and its spin splittings have had only one test against measurement (Sakano et al., arXiv:1205.3005)."}, "notes": ["The bands, and so the gap, were made self-consistent with spin–orbit coupling, with no atom moved.", "The crystal has an inversion, which with time reversal keeps every level twofold, so no band's spins are split.", "The remaining notes are on the crystal's structure and ground state.", "The gap in r²SCAN is typically 20 to 30% too narrow, by our tests."], "values": {"r²SCAN_gap_without_the_coupling_eV": 3.79, "r²SCAN_gap_with_the_coupling_eV": 3.79, "valence_top_at": "Γ", "conduction_bottom_at": "Γ", "valence_spin_splitting_meV": 0, "valence_spin_splitting_coefficient_α_eV_Å": 0, "conduction_spin_splitting_meV": 0, "conduction_spin_splitting_coefficient_α_eV_Å": 0}, "structure": {"cell": {"a": 5.305, "c": 10.413}, "sites": [["Sr", "2d", "1/3", "2/3", 0.0713], ["Sr", "2d", "1/3", "2/3", 0.7048], ["B", "2c", 0, 0, 0.1318], ["O", "6i", 0.1503, 0.8497, 0.8693], ["Br", "2d", "1/3", "2/3", 0.3864]], "relaxed_in": "r²SCAN", "starting_structure": "a guess, made by putting other elements into another crystal's structure, and relaxing or resizing it with learned potentials"}, "ground_state": {"method": "r²SCAN", "program": "dft", "energy_above_hull_meV_per_atom": 0, "magnetic_order": "none"}, "notes_on_the_results": {"notes": ["Without the coupling, neither edge is a threefold level that lies clear of the other bands, so no split-off energy is given."]}, "run_times": {"this_property": ["r²SCAN+SOC single point with band energies (14 atoms, 75 k-points, with a search for the band edges over many further k-points): 20 s on 16 vCPUs (Intel Xeon)."]}}